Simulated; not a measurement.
{"formula": "BiSb3Te6", "space_group": "R3m", "property": "lattice thermal conductivity", "of": {"temperature_K": 300}, "method": {"name": "the phonons' Boltzmann equation with three-phonon, four-phonon and isotope scattering, and wave-like tunnelling between branches, on forces from r²SCAN+rVV10", "program": "The DFT code, phono3py 4.13 and FourPhonon 1.3, with our own scripts for the force constants", "known_error": "In our test of r²SCAN+rVV10 near 300 K on 14 crystals of layers or chains, and none of molecules, it was typically a factor of 1.4 from the measured value, and mostly too high."}, "notes": ["Bi and Sb are ordered here on sites with like surroundings, over which a real sample may mix them at random. The conductivity is the ordered model's. Scattering by disorder is left out, so the disordered alloy's may be several times lower, above all where it mixes unlike masses.", "The conductivity is a mean over directions, for the perfect lattice as it is at 0 K, whether or not that survives to this temperature.", "The force constants were fitted to the forces in 142 randomly displaced supercells, with Born charges found by perturbation theory with r²SCAN.", "The strongest bonds set the cubic forces' share, which says little of a loosely held atom.", "The carriers' medians are weighted by the heat that each mode carries, and that of the free path needn't be the product of the other two. These medians follow whichever modes still carry the heat, so more scattering can raise them.", "Branches are counted from the lowest at each wavevector.", "The phonons' mesh has 1,089 wavevectors, and a listed mode's share of the heat is that of all its equivalent wavevectors together. The modes nearest Γ also stand for the longer waves that the mesh misses, so their shares, and those of the lowest frequencies, depend on the mesh.", "Tunnelling between branches is in the conductivity, and is left out of the shares of the heat and of the medians.", "The grains' walls are taken to scatter every phonon.", "An element's sites are numbered in the order in which the structure lists them.", "Wavevectors q are in the reciprocal axes of the conventional cell.", "The vibrations are calculated without spin–orbit coupling, which can shift them with such heavy atoms.", "The remaining notes are on the crystal's structure and ground state.", "The ground state's two gaps alone don't show whether spin–orbit coupling has inverted the bands.", "Without spin–orbit coupling, the gap in r²SCAN+rVV10 of a compound of Pb, Bi or Po can be far wider than the real one, as it is in PbTe and Bi₂Te₃.", "With spin–orbit coupling a gap in r²SCAN+rVV10 is usually too narrow, unless the bands are inverted, so it needn't be nearer the real one than the gap without."], "caution": "Some of these results are doubtful; see the notes after them.", "values": {"conductivity_W_per_m_K": 1.3, "conductivity_by_axis_W_per_m_K": null, "isotopically_pure_conductivity_W_per_m_K": 1.3, "conductivity_in_100_nm_grains_W_per_m_K": 1.0, "frequency_below_which_heat_is_carried_in_100_nm_grains_cm-1": {"50%": 33, "90%": 106}, "percent_of_heat_by_the_lowest_three_branches_in_100_nm_grains": 40, "lattice_thermal_diffusivity_mm2_per_s": 1.0, "isochoric_heat_capacity_MJ_per_m3_K": 1.22, "heat_carriers": {"median_free_path_nm": 15, "median_speed_km_per_s": 1.3, "median_lifetime_ps": 12, "percent_of_heat_capacity_that_carries_half_the_heat": 2.1}, "frequency_below_which_heat_is_carried_cm-1": {"50%": 27, "90%": 94}, "percent_of_heat_by_frequency_cm-1": {"0 to 20": 28, "20 to 40": 38, "40 to 60": 14, "60 to 80": 7, "80 to 100": 5, "100 to 120": 5, "over 120": 4}, "percent_of_heat_by_branch": {"1": 19, "2": 15, "3": 11, "4": 7, "5": 16, "6": 7, "7 to 30": 25}, "modes_that_carry_the_most_heat": [{"branch": 5, "at": "q = (0, 1/11, 1/3)", "equivalent_wavevectors": 6, "frequency_cm-1": 24, "speed_km_per_s": 2.6, "lifetime_ps": 23, "percent_of_heat": 2.2}, {"branch": 3, "at": "q = (0, 0, 1/3)", "equivalent_wavevectors": 2, "frequency_cm-1": 4, "speed_km_per_s": 2.2, "lifetime_ps": 640, "percent_of_heat": 2.1}, {"branch": 5, "at": "q = (0, 1/11, 2/3)", "equivalent_wavevectors": 6, "frequency_cm-1": 24, "speed_km_per_s": 2.5, "lifetime_ps": 25, "percent_of_heat": 2.0}, {"branch": 5, "at": "q = (1/11, 0, 0)", "equivalent_wavevectors": 6, "frequency_cm-1": 25, "speed_km_per_s": 2.5, "lifetime_ps": 20, "percent_of_heat": 1.9}, {"branch": 1, "at": "q = (1/11, 0, 1/3)", "equivalent_wavevectors": 6, "frequency_cm-1": 12, "speed_km_per_s": 1.7, "lifetime_ps": 40, "percent_of_heat": 1.7}, {"branch": 1, "at": "q = (1/11, 0, 0)", "equivalent_wavevectors": 6, "frequency_cm-1": 13, "speed_km_per_s": 1.9, "lifetime_ps": 31, "percent_of_heat": 1.6}, {"branch": 5, "at": "q = (0, 1/11, 1)", "equivalent_wavevectors": 6, "frequency_cm-1": 25, "speed_km_per_s": 2.3, "lifetime_ps": 26, "percent_of_heat": 1.4}, {"branch": 1, "at": "q = (1/11, 0, 2/3)", "equivalent_wavevectors": 6, "frequency_cm-1": 12, "speed_km_per_s": 1.4, "lifetime_ps": 52, "percent_of_heat": 1.3}], "heat_capacity_weighted_anharmonic_linewidth_percent_of_frequency": 3.3, "cubic_forces_at_classical_thermal_displacements_percent_of_harmonic": 21, "four_phonon_percent_of_heat_carrying_phonons_scattering": 9, "tunnelling_percent_of_conductivity": 16}, "measured": ["Measured on Bi0.5Sb1.5Te3 (alloy, R-3m): thermal conductivity 0.9 W/(m K) (298 K, lattice part, p-type, excess Te).", "Measured on Bi0.5Sb1.5Te3 (alloy, R-3m): thermal conductivity 1.3 W/(m K) (total, p-type bulk ingot)."], "structure": {"cell": {"a": 4.31, "c": 62.267}, "sites": [["Bi", "3a", 0, 0, 0], ["Sb", "3a", 0, 0, 0.1034], ["Sb", "3a", 0, 0, 0.4999], ["Sb", "3a", 0, 0, 0.6017], ["Te", "3a", 0, 0, 0.1937], ["Te", "3a", 0, 0, 0.2999], ["Te", "3a", 0, 0, 0.4097], ["Te", "3a", 0, 0, 0.6949], ["Te", "3a", 0, 0, 0.8017], ["Te", "3a", 0, 0, 0.9081]], "relaxed_in": "r²SCAN+rVV10", "starting_structure": "a calculated one from the Materials Project"}, "ground_state": {"method": "r²SCAN+rVV10", "program": "dft", "energy_above_hull_meV_per_atom": 0, "magnetic_order": "none"}, "notes_on_the_results": {"notes": ["The values by direction aren't settled, since the mesh of phonons is too coarse for them.", "The conductivity would be 9% higher without four-phonon scattering, and 2% lower in the relaxation-time approximation.", "Tunnelling isn't calculated again for the mean values without four-phonon scattering, with one isotope of each element and in grains, but is held at 0.19 W/(m K).", "By the fitted force constants, the lowest optical mode at Γ is 16 cm⁻¹, moving the atoms mostly perpendicular to c, with 46% of its kinetic energy on Te, 37% on Sb (14% on Sb1 and 14% on Sb2) and 17% on Bi; and the lowest mode of the waves that double the cell, at q = (0, 0, 3/2), is 11 cm⁻¹, moving the atoms mostly perpendicular to c, with 49% of its kinetic energy on Te (13% on Te4 and 12% on Te2), 26% on Bi and 25% on Sb (14% on Sb3). Under 40 cm⁻¹ the fit can be off by tens of cm⁻¹, and can hide a weak instability.", "A separate calculation of its harmonic spectrum, by frozen waves, found no imaginary mode at its own wavevectors."]}, "run_times": {"this_property": ["Drawing of randomly displaced supercells: 1 s on 4 vCPUs (Intel Xeon).", "r²SCAN+rVV10 single point, 50 runs: from 22 s (30 atoms, 32 k-points) to 3.0 min (50 atoms, 24 k-points) on 16 vCPUs, summing to 54 min.", "r²SCAN+rVV10 single point, 28 runs: from 4 s (40 atoms, 18 k-points) to 5 s (50 atoms, 24 k-points) on one H100 GPU, summing to 2.0 min.", "r²SCAN+rVV10 single point, 68 runs: from 50 s (30 atoms, 36 k-points) to 8.0 min (30 atoms, 48 k-points) on 4 vCPUs, summing to 2.2 h.", "r²SCAN DFPT permittivity and Born charges with their ground state (10 atoms, 169 k-points, further k-points of its own for the field's response): 1.8 min on 16 vCPUs (AMD EPYC).", "phono3py and FourPhonon, phonon Boltzmann transport with three-phonon scattering and randomly sampled four-phonon processes, after a fit of force constants to given forces (10 atoms, 1,089 three-phonon q-points): 4.7 min on 16 vCPUs (AMD EPYC).", "Together these used 25 vCPU-hours and 2.0 min of an H100."]}}